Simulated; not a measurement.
{"formula": "Ag7S5", "space_group": "C2/m", "property": "relaxed structure and formation energy", "method": {"name": "r²SCAN", "program": "dft", "known_error": "On compounds other than oxides and halides in our tests, it missed measured formation enthalpies by 0.06 eV per atom and volumes by 1.6% on average. Its competing phases and elements may have used any of our builds. Put on one zero, their energies agreed within 0.13 meV per atom in nine of ten, but about one magnetic run in fifty ended in another state."}, "notes": ["A learned potential took the relaxation's first steps, and DFT finished it. No distortion of lower symmetry was looked for, except any that an order of spins or orbitals brings, so the crystal may be unstable against one.", "The hull is built from a list of measured and predicted phases of these elements, in the same method. Most of those were relaxed by a learned potential and then loosely by DFT, which in a few left the potential's cell as it was.", "In our tests the cohesive energies of 22 transition metals missed by 0.4 eV per atom on average, and a compound carries its elements' errors in proportion.", "The states at the Fermi level are averaged over about 0.1 eV.", "A label such as Ag1 counts that element's sites, in the structure's order.", "The formation energy is relative to fcc Ag and orthorhombic S₈.", "Our list of phases has no other structure of this formula, so none was compared."], "structure": {"cell": {"a": 12.2, "b": 3.548, "c": 11.087, "beta": 104.07}, "sites": [["Ag", "2a", 0, 0, 0], ["Ag", "4i", 0.1538, 0, 0.5745], ["Ag", "4i", 0.2392, 0, 0.8422], ["Ag", "4i", 0.4666, 0, 0.7221], ["S", "2d", 0, 0.5, 0.5], ["S", "4i", 0.2069, 0, 0.3108], ["S", "4i", 0.3885, 0, 0.0744]], "relaxed_in": "r²SCAN", "before_relaxation": {"source": "a calculated one from the Alexandria database", "space_group": "C2/m", "cell": {"a": 12.286, "b": 3.554, "c": 11.266, "beta": 104.35}, "sites": [["Ag", "2a", 0, 0, 0], ["Ag", "4i", 0.1536, 0, 0.5772], ["Ag", "4i", 0.2396, 0, 0.8441], ["Ag", "4i", 0.4663, 0, 0.7207], ["S", "2d", 0, 0.5, 0.5], ["S", "4i", 0.2076, 0, 0.308], ["S", "4i", 0.3891, 0, 0.0756]]}}, "values": {"formation_energy_eV_per_atom": -0.049, "energy_above_hull_meV_per_atom": 65, "cohesive_energy_eV_per_atom": 2.95, "band_gap_eV": 0.0, "states_at_fermi_level_per_eV_per_atom": 0.31, "unenhanced_sommerfeld_coefficient_mJ_per_K2_per_mol_of_atoms": 0.73, "density_g_per_cm3": 6.53, "volume_Å3_per_atom": 19.39, "magnetic_order": "none", "dimensions_of_bonding": 3, "is_polar": false, "nearest_neighbours_Å": {"Ag–S": 2.49}, "neighbours": {"Ag1": "4 S at 2.49 Å [AgS₄ square]", "Ag2": "5 S (4 at 2.57 and 1 at 3.14 Å) and 1 Ag at 2.90 Å", "Ag3": "5 S (2 at 2.65, 2 at 2.67 and 1 at 2.77 Å) and 1 Ag at 2.90 Å", "Ag4": "4 S (1 at 2.50, 1 at 2.59 and 2 at 2.72 Å) [AgS₄, with angles of 82, 100, 118 and 128°]", "S1 and S3": "6 Ag at 2.49 to 2.77 Å", "S2": "7 Ag (6 at 2.57 to 2.72 and 1 at 3.14 Å)"}, "lowest_mixture_of_other_formulas": [{"formula": "Ag2S", "space_group": "Cmcm", "share_of_atoms": 0.75, "formation_energy_eV_per_atom": -0.125, "structure_is_from": "the Materials Project"}, {"formula": "AgS2", "space_group": "Pa-3", "share_of_atoms": 0.25, "formation_energy_eV_per_atom": -0.08, "structure_is_by_analogy": true}], "energy_above_that_mixture_meV_per_atom": 65}, "notes_on_the_results": {"notes": ["Through its 4 to 5 S, each Ag shares edges with 4 to 9 Ag, and corners with 10 to 14 Ag (Ag–S–Ag 82 to 180°).", "No lower state came from starting with parallel spins."]}, "run_times": {"relaxation_and_ground_state": ["The learned potential PET-MAD, first guess at the structure, which DFT may not use (12 atoms): 17 s on 4 vCPUs (AMD EPYC).", "r²SCAN single point, 2 runs (12 atoms): 11 s (150 k-points, light settings) and 16 s (60 k-points, spin-polarised) on 4 vCPUs (AMD EPYC).", "r²SCAN single point, 3 runs (12 atoms): from 6 s (150 k-points, spin-polarised, light settings) to 12 s (432 k-points) on 16 vCPUs (AMD EPYC), summing to 25 s.", "r²SCAN relaxation (12 atoms, 180 k-points, 6 steps): 27 s on 16 vCPUs (Intel Xeon).", "r²SCAN single point with band energies (12 atoms, 225 k-points, bands at 277 k-points): 16 s on 16 vCPUs (AMD EPYC).", "Together these used 21 vCPU-minutes."]}}